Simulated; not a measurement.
{"formula": "BeZnGe2As4", "space_group": "I-4", "property": "core-level binding energy in X-ray photoemission", "of": {"line": "Ge 3d5/2"}, "method": {"name": "HSE06 without the valence electrons' spin–orbit coupling, with a core electron taken out of one atom in a supercell of 64 atoms, and the valence electrons relaxed (ΔSCF)", "program": "dft", "known_error": "In our tests without moments, this calculation in HSE06 put 15 measured lines of elements past Ti too low by 0.4 to 2.8 eV, so only differences between one element's crystals should be set against measurements."}, "notes": ["The hole leaves the supercell charged. The DFT code adds 0.15 eV for its periodic images, with the electrons' permittivity of 12.1 to 12.3 that it gives in r²SCAN.", "Counted from the valence band's top, an energy tells as much of that top as of the atom's charge, and a spectrum that is counted from the Fermi level would lie higher.", "The sites of Ge are numbered as the structure lists them, and a value without a site is the mean over its atoms.", "The energies are the calculation's own, with no measured line to set their scale. In the supercell, the DFT code's search for a lower state of the electrons was off. Satellites, vibrations and surfaces are left out."], "values": {"binding_energy_from_the_valence_band_top_eV": 29.36, "binding_energy_from_the_valence_band_top_by_site_eV": {"Ge1": 29.41, "Ge2": 29.31}, "counted_from": "the valence band's top"}, "structure": {"cell": {"a": 5.53, "c": 11.049}, "sites": [["Be", "2a", 0, 0, 0], ["Zn", "2c", 0, 0.5, 0.25], ["Ge", "2b", 0, 0, 0.5], ["Ge", "2d", 0, 0.5, 0.75], ["As", "8g", 0.2363, 0.2369, 0.12]], "relaxed_in": "r²SCAN", "starting_structure": "a calculated one from the Open Quantum Materials Database"}, "ground_state": {"method": "r²SCAN", "program": "dft", "energy_above_hull_meV_per_atom": 9, "magnetic_order": "none"}, "notes_on_the_results": {"notes": ["The same calculation in plain r²SCAN gives a mean of 30.37 eV. Part of that difference is the core's own, and alike in all of the element's crystals.", "The remaining notes are on the crystal's structure and ground state.", "At its size, the gap in r²SCAN is typically 20 to 40% too narrow, by our tests, and can be under half the real one."]}, "run_times": {"this_property": ["HSE06 single point (8 atoms, 72 k-points): 22 s on 16 vCPUs (AMD EPYC).", "r²SCAN DFPT permittivity and Born charges with their ground state (8 atoms, 200 k-points, 10×10×10 k-mesh for the density and further k-points of its own for the field's response): 89 s on 16 vCPUs (AMD EPYC).", "pydefect, image-charge correction: 1 s on 4 vCPUs (Intel Xeon).", "HSE06 ΔSCF core-level binding energy from a ground state and a spin-polarised core-hole run, 2 runs (64 atoms, 9 k-points): 55 to 59 min each on 32 vCPUs.", "r²SCAN single point (8 atoms, 72 k-points): 9 s on 4 vCPUs (AMD EPYC).", "r²SCAN ΔSCF core-level binding energy from a ground state and a spin-polarised core-hole run, 2 runs (64 atoms, 9 k-points): 2.1 to 2.3 min each on 16 vCPUs (AMD EPYC).", "Together these used 62 vCPU-hours."]}}